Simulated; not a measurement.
{"what": "The passage of one Mg atom through graphene with a Stone–Wales defect.", "series": ["Metals through graphene with a Stone–Wales defect (the metal changes)", "Mg through openings in graphene (the opening changes)", "Mg through sheets with a Stone–Wales defect (the sheet changes)"], "method": "Plane-wave PAW DFT in our DFT code, with a smooth cutoff about 390 eV, Gaussian smearing of 0.05 eV, a dipole correction and a search for lower electronic states at each minimum and top. Structures, and every value that names no other method, are from r²SCAN+rVV10 on a shifted 2×2 k-mesh, at its own lattice constant. The values of HSE06+rVV10, rev-vdW-DF2, RPBE are single points at those structures, and not their own minima or saddles. HSE06's rVV10 has our DFT code's own fitted damping. RPBE has no dispersion. Each value under energies includes the change that r²SCAN+rVV10 gave on a shifted 4×4 k-mesh. The periodic cell is neutral, with one guest, and the sheet free-standing, with no substrate, metal film or field. Energies are static, with no zero-point or thermal terms, and with collinear spin and no spin–orbit coupling.", "search": "The learned potential PET-MAD-S 1.6 proposed the structures: it dropped the atom on up to ten spots of each face (or of one, where they're alike) and put it at 16 random places in the sheet, all within 2.5 Å of the defect's middle, and relaxed 13 ways through, of which 1 had its minima relaxed in DFT. The minima and tops given here were then relaxed in r²SCAN+rVV10, with every atom free and the cell fixed, the tops by a climbing elastic band. The atom was also dropped into the widest channel in r²SCAN+rVV10 itself. The path is the lowest over all those hops, which may be joined through copies by symmetry. Hops that looked far lower than the highest weren't climbed. No path was tried on which the atom stays behind in place of one of the sheet's, so a lower route may exist. The landings and the path were chosen on the coarser k-mesh. In choosing the deepest minimum, two more within 0.15 eV of the lowest were also compared on the finer one.", "lab_check": "The barriers are unchecked, as we found no measured one for a metal's passage through a known opening. Against related measurements, mostly on supported sheets or bulk crystals, r²SCAN+rVV10 missed two of our marks. Taking a top under the free atom's energy plus 0.3 eV as passable, it gave 4 of 5 reported outcomes (3 of them inferred with DFT's help), but not the only one that was blocked, Au at bilayer silica. For K on graphene it gave a binding 46% (0.46 eV) stronger, and a height just over 7% lower, than those on graphite, against marks of 25% and 7%. It met our marks on 6 bond lengths in graphene's holes (1.2% off on average; 4 are EXAFS fits of N-doped carbon powders) and on adatoms' sites and magnetism (5 of 6 right, but not Co's site).", "known_errors": "The search can miss a lower path or minimum. A second one, with other random starts and twice the effort, moved 5 of 58 random cases' barriers by over 0.1 eV: one down by 0.4 eV (53%), and four up by 8 to 14%. Another learned potential led DFT to a barrier over 0.1 eV lower in 2 of 27 (by 4 to 5%), and to such a deeper minimum in 1 of 28 (by 7% of its binding). Cells about twice as large moved 10 barriers by 0.05 eV on average (1.5% of their mean, but 45% of the smallest), and their binding energies by up to 7%, though the cases that depend most on the k-mesh weren't among them. In 4 cases VASP, on the same structures, differed by up to 0.02 eV in the barrier (at most 8%) and up to 0.13 eV in the binding energy (29% of that one).", "definitions": "A minimum counts if the guest has pulled none of the sheet's atoms from its place and lies within 3.3 Å of the defect's axis, or else only where no other was found. A landing is the lowest such one that an atom dropped from that side relaxed into, which can lie within the sheet, or at which the proposed paths stopped at over 0.5 Å from the middle on that side, if the way from there has the same top. A barrier is the path's top over that landing, so it leaves out the energy to get away again afterwards. The binding energy is the free atom's and the empty sheet's, less that of the deepest minimum that counts, which needn't lie on the path. A height is over the sheet's middle plane, as that lies about the atom. The solid metal is hcp Mg.", "empty_sheet": {"cell": "C72", "unstrained_lattice_constant_A": 2.455, "faces_are_alike": true, "widest_straight_channel_radius_to_the_nuclei_A": 1.5, "buckling_A": 1.22, "cell_moment_muB": {"r²SCAN+rVV10": 0.0, "HSE06+rVV10": 0.0, "rev-vdW-DF2": 0.0, "RPBE": 0.0}, "work_function_of_the_upper_face_eV": 4.31, "about": "This is the lowest form that was found from starts near the plain cut. One whose atoms have hopped to other sites could be lower.", "largest_move_as_the_opening_relaxed_A": 0.65}, "free_atom_moment_muB": {"r²SCAN+rVV10": 0.0, "HSE06+rVV10": 0.0, "rev-vdW-DF2": 0.0, "RPBE": 0.0}, "energies": {"barrier_from_above_eV": {"r²SCAN+rVV10": 4.91, "HSE06+rVV10": 5.4, "rev-vdW-DF2": 5.01, "RPBE": 4.98}, "binding_energy_eV": {"r²SCAN+rVV10": 0.17, "HSE06+rVV10": 0.0, "rev-vdW-DF2": -0.14, "RPBE": -0.46}, "top_over_the_free_atom_eV": {"r²SCAN+rVV10": 4.74, "HSE06+rVV10": 5.4, "rev-vdW-DF2": 5.15, "RPBE": 5.44}, "deepest_minimum_over_the_solid_metal_eV": {"r²SCAN+rVV10": 1.64}, "top_over_the_solid_metal_eV": {"r²SCAN+rVV10": 6.55}, "deepest_minimum_over_an_adatom_on_the_perfect_sheet_eV": {"r²SCAN+rVV10": -0.03, "HSE06+rVV10": 0.17, "rev-vdW-DF2": 0.29, "RPBE": 0.41}, "top_over_an_adatom_on_the_perfect_sheet_eV": {"r²SCAN+rVV10": 4.88, "HSE06+rVV10": 5.57, "rev-vdW-DF2": 5.31, "RPBE": 5.38}}, "agreement": {"barrier_from_above": "The 4 functionals span 0.49 eV (10% of r²SCAN+rVV10's value), and agree on the sign.", "binding_energy": "The 4 functionals span 0.63 eV (371% of r²SCAN+rVV10's value), and differ in sign.", "top_over_the_free_atom": "The 4 functionals span 0.70 eV (15% of r²SCAN+rVV10's value), and agree on the sign."}, "rates": {"about": "log₁₀ of the passages a second of an atom at the upper landing, by Arrhenius's law with an assumed, and not calculated, attempt frequency of 10¹³ per second. It leaves out getting away on the far side, and the atom's leaving by easier ways.", "at_100_C": {"r²SCAN+rVV10": -53.3, "HSE06+rVV10": -59.9, "rev-vdW-DF2": -54.7, "RPBE": -54.3, "spread_in_decades": 6.6}, "at_400_C": {"r²SCAN+rVV10": -23.8, "HSE06+rVV10": -27.4, "rev-vdW-DF2": -24.5, "RPBE": -24.3, "spread_in_decades": 3.7}}, "landing_from_above": {"height_A": 2.0, "nearest_neighbours_A": {"C": [2.43, 2.44, 2.45, 2.56, 2.56]}, "guest_hirshfeld_moment_muB": 0.77, "guest_bader_charge_e": 0.96, "largest_move_of_a_sheet_atom_A": 0.14, "cell_moment_muB": {"r²SCAN+rVV10": 0.0, "HSE06+rVV10": 0.0, "rev-vdW-DF2": 0.06, "RPBE": 0.03}, "work_function_of_the_upper_face_eV": 4.02}, "top_of_the_path": {"height_A": -0.33, "nearest_neighbours_A": {"C": [1.99, 1.99, 2.07, 2.07, 2.34, 2.35]}, "guest_hirshfeld_moment_muB": 0.06, "guest_bader_charge_e": 1.65, "sheet_bonds_opened": ["C–C from 1.47 to 3.48 Å", "C–C from 1.47 to 3.48 Å"], "largest_move_of_a_sheet_atom_A": 2.69, "cell_moment_muB": {"r²SCAN+rVV10": 0.0, "HSE06+rVV10": 0.0, "rev-vdW-DF2": 0.0, "RPBE": 0.0}, "work_function_of_the_upper_face_eV": 4.37, "energy_of_bending_the_sheet_alone_eV": 7.87}, "path": {"about": "From above to below, in r²SCAN+rVV10, without the finer mesh. Energies count from the landing from above, and the images' include the smearing's entropy.", "steps": [{"minimum_eV": 0.0, "height_A": 2.0, "nearest_neighbours_A": {"C": [2.43, 2.44, 2.45, 2.56, 2.56]}}, {"hop": "not climbed, as it looked far lower than the highest"}, {"minimum_eV": 0.03, "height_A": 3.52, "nearest_neighbours_A": {"C": [3.35]}}, {"hop": "climbed", "top_eV": 4.63, "images_height_A": [3.52, 2.58, 2.94, 2.04, 2.02, 1.92, 1.32, 1.14, 0.96], "images_eV": [0.03, 0.04, 0.06, 0.03, 0.07, 0.47, 4.63, 4.24, 4.32], "images_cell_moment_muB": [0.0, 0.0, 0.0, 0.0, 0.0, 0.0, 0.0, 0.0, 2.0], "its_dips_relaxed": [{"minimum_eV": 4.24, "height_A": 1.15, "nearest_neighbours_A": {"C": [2.03, 2.06, 2.25, 2.36]}}]}, {"minimum_eV": 4.32, "height_A": 0.96, "nearest_neighbours_A": {"C": [2.1, 2.1, 2.25, 2.25, 2.28, 2.29]}}, {"hop": "climbed", "top_eV": 4.93, "images_height_A": [0.96, 0.68, -0.33, -1.13, -1.46, -1.49], "images_eV": [4.32, 4.44, 4.93, 4.18, 3.76, 3.65], "images_cell_moment_muB": [2.0, 2.0, 0.0, 0.0, 0.0, 0.0]}, {"minimum_eV": 3.65, "height_A": -1.49, "nearest_neighbours_A": {"C": [2.05, 2.08, 2.12, 2.21]}}, {"hop": "climbed", "top_eV": 3.75, "images_height_A": [-1.49, -1.62, -1.84, -2.18, -3.11, -3.44, -3.53, -3.62, -3.52], "images_eV": [3.65, 3.75, 2.75, 0.8, 0.25, 0.1, 0.03, 0.03, 0.03], "images_cell_moment_muB": [0, 0, 0, 0, 0, 0, 0, 0, 0]}, {"minimum_eV": 0.03, "height_A": -3.52, "nearest_neighbours_A": {"C": [3.35]}}, {"hop": "not climbed, as it looked far lower than the highest"}, {"minimum_eV": 0.0, "height_A": -2.0, "nearest_neighbours_A": {"C": [2.43, 2.44, 2.45, 2.56, 2.56]}}], "crosses_this_far_from_the_axis_A": 0.3}, "structures": {"about": "Cartesian positions in Å, from r²SCAN+rVV10, of the guest and of 24 of the sheet's atoms about its way.", "cell": [[14.728, 0.0, 0.0], [-7.364, 12.755, 0.0], [0.0, 0.0, 14.0]], "empty": ["C -0.31 -0.54 -0.22", "C 0.31 0.54 0.22", "C -1.68 2.41 0.21", "C -0.36 1.84 0.38", "C -1.77 3.87 0.25", "C 1.77 -3.87 -0.25", "C 0.36 -1.84 -0.38", "C 1.68 -2.41 -0.21", "C 1.77 0.61 0.38", "C 2.93 -0.25 0.21", "C 0.72 2.67 0.61", "C 1.95 1.96 0.61", "C 0.66 4.04 0.56", "C 2.92 -1.69 0.00", "C 4.24 0.40 0.25", "C 3.17 2.60 0.56", "C -4.24 -0.40 -0.25", "C -3.17 -2.60 -0.55", "C -2.93 0.25 -0.21", "C -1.77 -0.61 -0.38", "C -2.92 1.69 0.00", "C -0.66 -4.04 -0.55", "C -1.95 -1.96 -0.61", "C -0.72 -2.67 -0.61"], "landing_from_above": ["Mg 0.86 -1.14 1.82", "C -0.32 -0.53 -0.36", "C 0.31 0.56 0.16", "C -1.68 2.42 0.19", "C -0.35 1.83 0.37", "C -1.77 3.87 0.26", "C 1.77 -3.87 -0.26", "C 0.35 -1.82 -0.48", "C 1.69 -2.41 -0.24", "C 1.76 0.60 0.39", "C 2.95 -0.25 0.16", "C 0.72 2.67 0.67", "C 1.95 1.96 0.68", "C 0.66 4.04 0.62", "C 2.93 -1.68 -0.05", "C 4.24 0.41 0.24", "C 3.17 2.59 0.62", "C -4.23 -0.40 -0.30", "C -3.18 -2.60 -0.59", "C -2.93 0.25 -0.27", "C -1.77 -0.61 -0.48", "C -2.91 1.69 -0.04", "C -0.67 -4.05 -0.57", "C -1.96 -1.97 -0.69", "C -0.74 -2.68 -0.67"], "top_of_the_path": ["Mg 0.26 -0.15 -0.98", "C -1.44 0.08 -2.14", "C -0.79 1.21 -2.14", "C -1.82 2.54 -0.49", "C -0.56 2.05 -1.00", "C -1.81 3.90 -0.10", "C 1.88 -3.94 0.13", "C 0.64 -1.94 -0.23", "C 1.87 -2.53 0.01", "C 2.00 0.42 -0.23", "C 3.12 -0.35 0.01", "C 0.68 2.56 -0.47", "C 1.92 1.80 -0.28", "C 0.65 3.91 -0.05", "C 3.10 -1.79 0.09", "C 4.35 0.35 0.12", "C 3.13 2.50 0.00", "C -4.29 -0.38 -0.10", "C -3.06 -2.52 -0.05", "C -3.11 0.30 -0.49", "C -2.06 -0.54 -1.00", "C -3.04 1.75 -0.43", "C -0.60 -3.96 0.00", "C -1.88 -1.87 -0.47", "C -0.60 -2.56 -0.28"]}, "run_times": ["relaxation with r²SCAN+rVV10 in our DFT code (2 atoms): 4 s on 8 vCPUs (AMD EPYC).", "starting structures, relaxed by the learned potential PET-MAD-S 1.6 (72 atoms): 119 s on 4 vCPUs (AMD EPYC).", "r²SCAN+rVV10 relaxations in our DFT code, with searches for lower electronic states, 15 runs (72 to 73 atoms): 77 to 414 s each on 16 vCPUs (AMD EPYC, Intel Xeon).", "a search for resting places and paths, by the learned potential PET-MAD-S 1.6 (73 atoms): 691 s on 8 vCPUs (Intel Xeon).", "r²SCAN+rVV10 climbing elastic band in our DFT code, with a search for lower electronic states at its top, 3 runs (73 atoms): 498 to 1,666 s each on 16 vCPUs (AMD EPYC, Intel Xeon).", "single points in our DFT code, with searches for lower electronic states, by r²SCAN+rVV10, rev-vdW-DF2, RPBE, 6 runs (1 to 73 atoms): 50 to 791 s each on 16 vCPUs (AMD EPYC, AMD EPYC 9755, Intel Xeon, Intel Xeon 6975P-C).", "HSE06+rVV10 single point in our DFT code, started from r²SCAN+rVV10's, with searches for lower electronic states, 2 runs (73 atoms): 358 to 894 s each on 16 vCPUs (AMD EPYC, Intel Xeon).", "single points in our DFT code, with searches for lower electronic states, by r²SCAN+rVV10 (72 atoms): 197 s on 16 vCPUs (AMD EPYC).", "HSE06+rVV10 single point in our DFT code, started from r²SCAN+rVV10's, with searches for lower electronic states, 2 runs (1 to 72 atoms): 14 to 31 s each on one H200.", "r²SCAN+rVV10 relaxation of the solid metal in our DFT code (2 atoms): 16 s on 8 vCPUs (AMD EPYC)."]}